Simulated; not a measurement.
{"formula": "NaCuMgSe2", "space_group": "P2/c", "property": "effective masses", "method": {"name": "r²SCAN without spin–orbit coupling or phonons, as the bare bands' conductivity masses, averaged over each edge's carriers at 300 K", "program": "The DFT code and BoltzTraP2 26.3.1", "known_error": "In our tests against HSE06 with spin–orbit coupling, r²SCAN's mean masses were 8% off for the electrons of 12 semiconductors and 13% off for the holes of nine, which were mostly too light."}, "notes": ["A carrier's mass is the harmonic mean over directions.", "The distance to the next band is the least at one k-point, among the states within 0.1 eV of the edge.", "Coordinates of k are in the reciprocal axes of the conventional cell.", "The remaining notes are on the crystal's structure and ground state.", "r²SCAN puts Cu's and Ag's filled d levels too high, so such a compound's gap is typically 0.6 to 1.1 eV too narrow, and can close."], "values": {"electron_mass_mₑ": 0.36, "electron_masses_by_direction_mₑ": {"along b": 0.33, "at 3° from the normal to the bc plane": 0.35, "at 3° from c": 0.42}, "electron_density_of_states_mass_mₑ": 0.54, "effective_density_of_conduction_states_at_300_K_per_cm3": 9.9e+18, "conduction_bottom_at": "near k = (0, 0.07, 0)", "distance_to_the_next_conduction_band_eV": 0.07, "hole_mass_mₑ": 1.2, "hole_masses_by_direction_mₑ": {"along b": 1.0, "at 12° from the normal to the ab plane": 1.1, "at 12° from a": 2.0}, "hole_density_of_states_mass_mₑ": 1.8, "effective_density_of_valence_states_at_300_K_per_cm3": 5.9e+19, "valence_top_at": "zone-boundary point k = (0.5, 0, 0)", "distance_to_the_next_valence_band_eV": 0.17}, "structure": {"cell": {"a": 6.791, "b": 5.109, "c": 6.922, "beta": 101.15}, "sites": [["Na", "2e", 0, 0.3238, 0.25], ["Cu", "2b", 0.5, 0.5, 0], ["Mg", "2f", 0.5, 0.9954, 0.25], ["Se", "4g", 0.2489, 0.2072, 0.9545]], "relaxed_in": "r²SCAN", "starting_structure": "a calculated one from the Alexandria database"}, "ground_state": {"method": "r²SCAN", "program": "dft", "energy_above_hull_meV_per_atom": 76, "magnetic_order": "none"}, "run_times": {"this_property": ["r²SCAN single point with band energies, 2 runs (10 atoms, 48 k-points): 23 s (bands at 72 k-points) and 38 s (bands at 66 k-points) on 4 vCPUs (Intel Xeon).", "r²SCAN single point with band energies, 4 runs (10 atoms, 48 k-points): from 13 s (bands at 284 k-points) to 22 s (bands at 320 k-points) on 16 vCPUs (Intel Xeon), summing to 62 s.", "BoltzTraP2, band interpolation and Boltzmann transport (10 atoms, 6 bands, 639 irreducible k-points): 26 s on 4 vCPUs (Intel Xeon).", "Together these used 22 vCPU-minutes."]}}